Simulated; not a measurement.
{"formula": "Ag4GaAl2", "space_group": "P3m1", "property": "relaxed structure and formation energy", "method": {"name": "r²SCAN", "program": "dft", "known_error": "On alloys and other crystals with few anions or none in our tests, it missed measured formation enthalpies by 0.05 eV per atom and volumes by 1.5% on average. Its competing phases and elements may have used any of our builds. Put on one zero, their energies agreed within 0.13 meV per atom in nine of ten, but about one magnetic run in fifty ended in another state."}, "notes": ["A learned potential took the relaxation's first steps, and DFT finished it. No distortion of lower symmetry was looked for, except any that an order of spins or orbitals brings, so the crystal may be unstable against one.", "The hull is built from a list of measured and predicted phases of these elements, in the same method. Most of those were relaxed by a learned potential and then loosely by DFT, which in a few left the potential's cell as it was.", "In our tests the cohesive energies of 22 transition metals missed by 0.4 eV per atom on average, and a compound carries its elements' errors in proportion.", "The states at the Fermi level are averaged over about 0.1 eV.", "A label such as Ag1 counts that element's sites, in the structure's order.", "The formation energy is relative to fcc Ag, α-Ga and fcc Al.", "Our list of phases has no other structure of this formula, so none was compared."], "structure": {"cell": {"a": 2.937, "c": 15.624}, "sites": [["Ag", "1a", 0, 0, 0], ["Ag", "1a", 0, 0, 0.279], ["Ag", "1b", "1/3", "2/3", 0.4313], ["Ag", "1b", "1/3", "2/3", 0.7183], ["Ga", "1c", "2/3", "1/3", 0.5734], ["Al", "1c", "2/3", "1/3", 0.1412], ["Al", "1c", "2/3", "1/3", 0.8583]], "relaxed_in": "r²SCAN", "before_relaxation": {"source": "a calculated one from the Alexandria database", "space_group": "Cm", "cell": {"a": 5.093, "b": 3.013, "c": 15.729, "beta": 90.14}, "sites": [["Ag", "2a", 0, 0, 0], ["Ag", "2a", 0.0014, 0, 0.7226], ["Ag", "2a", 0.3401, 0, 0.5696], ["Ag", "2a", 0.3468, 0, 0.281], ["Ga", "2a", 0.6783, 0, 0.4269], ["Al", "2a", 0.6661, 0, 0.8595], ["Al", "2a", 0.6737, 0, 0.1414]]}}, "values": {"formation_energy_eV_per_atom": -0.008, "energy_above_hull_meV_per_atom": 41, "cohesive_energy_eV_per_atom": 3.08, "band_gap_eV": 0.0, "states_at_fermi_level_per_eV_per_atom": 0.27, "unenhanced_sommerfeld_coefficient_mJ_per_K2_per_mol_of_atoms": 0.64, "density_g_per_cm3": 7.9, "volume_Å3_per_atom": 16.67, "magnetic_order": "none", "dimensions_of_bonding": 3, "is_polar": true, "nearest_neighbours_Å": {"Ag–Al": 2.74, "Ag–Ga": 2.79}, "neighbours": {"Ag1": "6 Al (3 at 2.78 and 3 at 2.79 Å) and 6 Ag at 2.94 Å [anticuboctahedron]", "Ag2": "3 Al at 2.74 Å and 9 Ag (3 at 2.92 and 6 at 2.94 Å) [cuboctahedron]", "Ag3": "3 Ga at 2.79 Å and 9 Ag (3 at 2.92 and 6 at 2.94 Å) [cuboctahedron]", "Ag4": "3 Al at 2.77 Å, 3 Ga at 2.83 Å and 6 Ag at 2.94 Å [anticuboctahedron]", "Ga": "6 Ag (3 at 2.79 and 3 at 2.83 Å) and 6 Ga at 2.94 Å [anticuboctahedron]", "Al1 and Al2": "6 Ag at 2.74 to 2.79 Å and 6 Al at 2.94 Å"}, "lowest_mixture_of_other_formulas": [{"formula": "Ag3Al", "space_group": "R3", "share_of_atoms": 0.571, "formation_energy_eV_per_atom": -0.064, "structure_is_from": "the Materials Project"}, {"formula": "AgAl", "space_group": "Pmmn", "share_of_atoms": 0.286, "formation_energy_eV_per_atom": -0.043, "structure_is_from": "Alexandria"}, {"formula": "Ga", "share_of_atoms": 0.143}], "energy_above_that_mixture_meV_per_atom": 41}, "notes_on_the_results": {"notes": ["The crystal's relaxation began in space group Cm with 7 atoms in the primitive cell, and ended within 0.03 Å of the higher symmetry of space group P3m1.", "No lower state came from starting with parallel spins."]}, "run_times": {"relaxation_and_ground_state": ["The learned potential PET-MAD, first guess at the structure, which DFT may not use (7 atoms): 16 s on 4 vCPUs (AMD EPYC).", "r²SCAN single point, 4 runs (7 atoms): from 11 s (288 k-points, light settings) to 31 s (288 k-points, spin-polarised, light settings) on 4 vCPUs (AMD EPYC), summing to 81 s.", "r²SCAN relaxation, 2 runs (7 atoms): 22 s (392 k-points, 9 steps) and 32 s (867 k-points, 7 steps) on 16 vCPUs (AMD EPYC).", "r²SCAN single point with band energies (7 atoms, 392 k-points, bands at 501 k-points): 15 s on 16 vCPUs (AMD EPYC).", "Together these used 25 vCPU-minutes."]}}